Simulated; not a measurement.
{"formula": "K2Y2ZrSe6", "space_group": "C2/m", "property": "spin–orbit splittings at the band edges", "method": {"name": "r²SCAN with spin–orbit coupling", "program": "dft", "known_error": "In our tests on 11 semiconductors with no atom heavier than tellurium, r²SCAN's split-off energies were typically 5% under the measured ones (in Carrier and Wei, arXiv:cond-mat/0403409), while its gaps are usually too narrow, and its spin splittings have had only one test against measurement (Sakano et al., arXiv:1205.3005)."}, "notes": ["The bands, and so the gap, were made self-consistent with spin–orbit coupling, with no atom moved.", "The crystal has an inversion, which with time reversal keeps every level twofold, so no band's spins are split.", "Coordinates of k are in the reciprocal axes of the conventional cell.", "The remaining notes are on the crystal's structure and ground state.", "The gap in r²SCAN+rVV10 is typically 20 to 30% too narrow, by our tests."], "caution": "Some of these results are doubtful; see the notes after them.", "values": {"r²SCAN_gap_without_the_coupling_eV": 1.76, "r²SCAN_gap_with_the_coupling_eV": 1.63, "valence_top_at": "Γ", "conduction_bottom_at": "zone-boundary point k = (0, 1, 0)", "valence_spin_splitting_meV": 0, "valence_spin_splitting_coefficient_α_eV_Å": 0, "conduction_spin_splitting_meV": 0, "conduction_spin_splitting_coefficient_α_eV_Å": 0}, "structure": {"cell": {"a": 7.032, "b": 12.095, "c": 8.05, "beta": 107.37}, "sites": [["K", "4g", 0, 0.1706, 0], ["Y", "4h", 0, 0.3331, 0.5], ["Zr", "2c", 0, 0, 0.5], ["Se", "4i", 0.2487, 0, 0.2982], ["Se", "8j", 0.2296, 0.1586, 0.7033]], "relaxed_in": "r²SCAN+rVV10", "starting_structure": "a calculated one from the Alexandria database"}, "ground_state": {"method": "r²SCAN+rVV10", "program": "dft", "energy_above_hull_meV_per_atom": 12, "magnetic_order": "none"}, "notes_on_the_results": {"notes": ["Without the coupling, the valence edge at Γ has three levels within 521 meV. With it, the second pair of levels there lies 210 meV lower than the first, and the third 737 meV lower. The closest fit to one threefold level has a split-off energy of 417 meV. That doesn't count as a value, since levels so far apart may be unrelated, and fit by chance.", "Without the coupling, the conduction edge isn't a threefold level that lies clear of the other bands, so it gets no split-off energy."]}, "run_times": {"this_property": ["r²SCAN single point, 2 runs (11 atoms): 10 s (30 k-points) and 16 s (108 k-points) on 4 vCPUs (AMD EPYC).", "r²SCAN single point with band energies (11 atoms, 30 k-points, bands at 77 k-points): 9 s on 16 vCPUs (AMD EPYC).", "r²SCAN single point with band energies (11 atoms, 30 k-points, bands at 10 k-points): 11 s on 4 vCPUs (Intel Xeon).", "r²SCAN+SOC single point with band energies (11 atoms, 30 k-points, with a search for the band edges over many further k-points): 18 s on 16 vCPUs (Intel Xeon).", "Together these used 9.7 vCPU-minutes."]}}